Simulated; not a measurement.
{"formula": "LiBeBr3", "space_group": "P2_1/m", "property": "relaxed structure and formation energy", "method": {"name": "r²SCAN+rVV10", "program": "dft", "known_error": "On layered crystals in our tests, it missed measured formation enthalpies by 0.08 eV per atom and volumes by 1.9% on average. Its competing phases and elements may have used any of our builds. Put on one zero, their energies agreed within 0.13 meV per atom in nine of ten, but about one magnetic run in fifty ended in another state."}, "notes": ["The hull is built from a list of measured and predicted phases of these elements, in the same method. Most of those were relaxed by a learned potential and then loosely by DFT, which in a few left the potential's cell as it was.", "A label such as Br1 counts that element's sites, in the structure's order.", "The formation energy is relative to bcc Li, hcp Be and solid Br₂.", "Our list of phases has no other structure of this formula, so none was compared.", "The gap of a halide in r²SCAN+rVV10 is typically 25 to 35% too narrow, by our tests."], "caution": "Some of these results are doubtful; see the notes after them.", "values": {"formation_energy_eV_per_atom": -1.337, "energy_above_hull_meV_per_atom": 45, "cohesive_energy_eV_per_atom": 3.33, "band_gap_eV": 5.3, "gap_is_direct": false, "least_direct_gap_eV": 5.34, "density_g_per_cm3": 3.56, "volume_Å3_per_atom": 23.85, "magnetic_order": "none", "dimensions_of_bonding": 2, "is_polar": false, "nearest_neighbours_Å": {"Be–Br": 2.14, "Li–Br": 2.53}, "neighbours": {"Li": "5 Br (2 at 2.53, 2 at 2.65 and 1 at 2.73 Å) [LiBr₅ square pyramid]", "Be": "4 Br (1 at 2.14, 1 at 2.20 and 2 at 2.25 Å) [BeBr₄ tetrahedron]", "Br1": "1 Be at 2.20 Å and 3 Li (2 at 2.65 and 1 at 2.73 Å)", "Br2": "1 Be at 2.14 Å and 2 Li at 2.53 Å", "Br3": "2 Be at 2.25 Å (109° apart)"}, "shortest_distances_of_other_pairs_Å": {"Li–Li": 3.67, "Be–Be": 3.67}, "lowest_mixture_of_other_formulas": [{"formula": "Li2BeBr4", "space_group": "Pnma", "share_of_atoms": 0.7, "formation_energy_eV_per_atom": -1.486, "structure_is_by_analogy": true}, {"formula": "BeBr2", "space_group": "Ibam", "share_of_atoms": 0.3, "formation_energy_eV_per_atom": -1.137, "structure_is_from": "the Materials Project"}], "energy_above_that_mixture_meV_per_atom": 45}, "structure": {"cell": {"a": 7.2, "b": 3.667, "c": 9.161, "beta": 99.63}, "sites": [["Li", "2e", 0.1812, 0.25, 0.1471], ["Be", "2e", 0.2972, 0.25, 0.7003], ["Br", "2e", 0.0837, 0.25, 0.8465], ["Br", "2e", 0.5727, 0.25, 0.8326], ["Br", "2e", 0.7452, 0.25, 0.443]], "relaxed_in": "r²SCAN+rVV10", "before_relaxation": {"source": "a calculated one from the Alexandria database", "space_group": "P2_1/m", "cell": {"a": 7.182, "b": 3.701, "c": 10.638, "beta": 95.36}, "sites": [["Li", "2e", 0.1727, 0.25, 0.1267], ["Be", "2e", 0.3046, 0.25, 0.7271], ["Br", "2e", 0.101, 0.25, 0.8714], ["Br", "2e", 0.5877, 0.25, 0.817], ["Br", "2e", 0.746, 0.25, 0.3926]]}}, "notes_on_the_results": {"notes": ["DFT reaches this structure both by itself and after a learned potential has taken the relaxation's first steps. No distortion of lower symmetry was looked for, except any that an order of spins or orbitals brings, so the crystal may be unstable against one.", "The crystal's relaxation moved far from the starting structure.", "Through its 5 Br, Li shares edges with 4 Li, and corners with 5 Be. Through its 4 Br, Be shares corners with 5 Li and 2 Be (Be–Br–Be 109°).", "The strongest bonds, judged by their lengths, form layers, and the shortest contact between those is Br–Br at 3.97 Å.", "No moments survive from a start with parallel spins.", "The band gap is indirect, from the zone-boundary point k = (0.5, 0, −0.5) to Γ. The least direct gap lies at Γ. Here k is in the reciprocal axes of the conventional cell."]}, "run_times": {"relaxation_and_ground_state": ["The learned potential PET-MAD, first guess at the structure, which DFT may not use (10 atoms): 16 s on 4 vCPUs (Intel Xeon).", "r²SCAN+rVV10 single point, 2 runs (10 atoms, spin-polarised): 11 s (36 k-points) and 21 s (40 k-points) on 4 vCPUs (Intel Xeon).", "r²SCAN+rVV10 relaxation, 2 runs (10 atoms): 3 s (168 k-points, 2 steps) and 8 s (40 k-points, 8 steps) on 16 vCPUs (AMD EPYC).", "r²SCAN+rVV10 relaxation, 2 runs (10 atoms): 15 s (30 k-points, 4 steps) and 18 s (24 k-points, 7 steps) on 4 vCPUs (Intel Xeon).", "r²SCAN+rVV10 single point with band energies (10 atoms, 40 k-points, bands at 109 k-points): 6 s on 16 vCPUs (Intel Xeon).", "r²SCAN+rVV10 single point with band energies (10 atoms, 40 k-points, bands at 30 k-points): 18 s on 4 vCPUs (Intel Xeon).", "Together these used 11 vCPU-minutes."]}}